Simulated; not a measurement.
{"formula": "Bi6ZnO8(SO4)2", "space_group": "C2", "property": "orbital make-up of the electronic states", "method": {"name": "r²SCAN, with Löwdin's projections of the states", "program": "our DFT code", "known_error": "In our tests on 61 crystals, our DFT code and VASP agreed within 0.05 eV on a centre and 1 point on a share nine times in ten, but another choice of orbitals often changes a share by 10 to 60% of itself, and typically moves a centre by 0.1 eV, or by 0.3 for an early metal's d and 0.7 for a metal's p."}, "notes": ["Our DFT code projects the states on free atoms' orbitals, made orthogonal by Löwdin's method, and our own script averages over energy, so counts and shares are approximate.", "A shell's centre is the mean energy of the middle 80% of its filled states, over all its element's atoms, and its marks are the means around their 10% and 90% points. Its count includes its share of the bonds, so a formally empty shell has one too.", "What a shell has below the lowest energy that is counted, as in the 2s bands of N, O and F, is left out, so its count can be short.", "In our tests against measurement (in arXiv:1505.05245 and arXiv:2007.11150), r²SCAN put the d states of Zn and Cd 1.6 to 3.2 eV too high.", "Energies are from the valence-band top, and states are counted down to −12 eV, or −17 for Bi 6s and Zn 3d. A shell may have gaps between its marks, so its centre is a mean and needn't be a level. Weight in a distant band can pull a mark far out, and the centre too.", "The shares of the highest filled and the lowest empty state are means over any states that are degenerate with them. Those within 0.3 eV can differ, since a flatter band nearby can outweigh that state.", "The rest of the states lies in shells that aren't named, such as most elements' outer s, or in no orbital, as between the atoms. Most metals' empty p shells aren't projected on, so their neighbours' counts and shares take in part of that weight.", "These states are calculated without spin–orbit coupling, which would split Bi 6p.", "The remaining notes are on the crystal's structure and ground state.", "With spin–orbit coupling a gap in r²SCAN is usually too narrow, so it needn't be nearer the real one than the gap without."], "values": {"filled_shells": {"Bi 6s": {"electrons_per_atom": 1.8, "centre_eV": -7.95, "lower_mark_eV": -10.0, "upper_mark_eV": -1.0}, "Bi 6p": {"electrons_per_atom": 1.3, "centre_eV": -3.23, "lower_mark_eV": -5.5, "upper_mark_eV": -1.0}, "Zn 3d": {"electrons_per_atom": 9.9, "centre_eV": -4.36, "lower_mark_eV": -5.2, "upper_mark_eV": -2.3}, "S 3p": {"electrons_per_atom": 1.2, "centre_eV": -6.59, "lower_mark_eV": -7.3, "upper_mark_eV": -4.0}, "O 2p": {"electrons_per_atom": 5.0, "centre_eV": -2.79, "lower_mark_eV": -7.0, "upper_mark_eV": -0.7}}, "shares_within_0.3_eV_of_the_valence_band_top_percent": {"O 2p": 77, "Bi 6s": 13, "Bi 6p": 6, "Zn 3d": 1, "the rest": 2}, "shares_within_0.3_eV_of_the_conduction_band_bottom_percent": {"Bi 6p": 72, "O 2p": 9, "Bi 6s": 2, "the rest": 17}, "shares_of_the_highest_filled_state_percent": {"O 2p": 76, "Bi 6s": 13, "Bi 6p": 6, "Zn 3d": 2, "the rest": 2}, "shares_of_the_lowest_empty_state_percent": {"Bi 6p": 73, "O 2p": 7, "the rest": 19}}, "structure": {"cell": {"a": 15.268, "b": 5.613, "c": 11.163, "beta": 130.96}, "sites": [["Bi", "4c", 0.0208, 0, 0.6933], ["Bi", "4c", 0.1546, 0.5049, 0.6464], ["Bi", "4c", 0.16, 0.5799, 0.9946], ["Zn", "2a", 0, 0.0087, 0], ["S", "4c", 0.1507, 0.4595, 0.2906], ["O", "2b", 0, 0.2734, 0.5], ["O", "2b", 0, 0.7549, 0.5], ["O", "4c", 0.0696, 0.4878, 0.3207], ["O", "4c", 0.0909, 0.9307, 0.9482], ["O", "4c", 0.1167, 0.2433, 0.1903], ["O", "4c", 0.1381, 0.6706, 0.199], ["O", "4c", 0.163, 0.7319, 0.8139], ["O", "4c", 0.1727, 0.2353, 0.8168], ["O", "4c", 0.2288, 0.9341, 0.5624]], "relaxed_in": "r²SCAN", "starting_structure": "a guess, made by putting other elements into another crystal's structure, and relaxing or resizing it with learned potentials"}, "ground_state": {"method": "r²SCAN", "program": "our DFT code", "energy_above_hull_meV_per_atom": 0, "magnetic_order": "none"}, "notes_on_the_results": {"notes": ["The remaining notes are on the crystal's structure and ground state.", "Without spin–orbit coupling, a wide gap in r²SCAN of an oxide of Bi is typically within about 10% of the measured edge of absorption."]}, "run_times": {"this_property": ["Our DFT code, r²SCAN single point with density of states (25 atoms, 5×5×5 k-mesh, 11×11×11 k-mesh for the density of states): 4.0 min on 16 vCPUs (AMD EPYC)."]}}